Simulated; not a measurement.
{"formula": "FeSn4", "space_group": "P4/mmm", "property": "electric field gradients and quadrupole couplings", "method": {"name": "r²SCAN", "program": "dft", "known_error": "In our tests on 74 crystals, none a known magnet or with a U, 83 quadrupole couplings lay typically 10% from the measured ones, but small ones can be far off, and in four salts with nearly degenerate d orbitals Fe's Mössbauer splittings were mostly 1.6 to 3 times too large."}, "notes": ["The gradients are for atoms at rest. Vzz is the tensor's principal value of largest size.", "Spin–orbit coupling is left out, which can move the gradients at and beside Sn. In our tests it moved some heavy elements' by next to nothing, and Bi's in Bi₂Se₃ by over half.", "The gradients are those of the magnetic state, whose order, uneven filling of the orbitals or slight distortion can give a site a gradient or an asymmetry that the structure's symmetry forbids. Where it makes a site's atoms differ, the largest is given.", "The remaining notes are on the crystal's structure and ground state.", "r²SCAN puts the magnetic metals Cr, Fe and Co too low in energy beside many of their compounds, so one that has been made can seem unstable, most of all where that element is among its competing phases. r²SCAN puts grey tin, the reference for Sn, about 0.1 eV per atom too far below white tin, the metal (against the real difference in Mehl et al., arXiv:2010.07168). So a metal's formation energy can be about 0.1 eV too high for each Sn atom, as our fit to measured intermetallics also finds, with a wide scatter. That changes its energy above the hull only where elemental Sn is a competing phase.", "r²SCAN can give a metal moments that are too large, or that the real one lacks, and can choose the wrong order."], "caution": "Some of these results are doubtful; see the notes after them.", "structure": {"cell": {"a": 6.23, "c": 3.113}, "sites": [["Fe", "1a", 0, 0, 0], ["Sn", "4k", 0.261, 0.261, 0.5]], "relaxed_in": "r²SCAN", "starting_structure": "a calculated one from the Alexandria database"}, "values": {"sites": {"Fe": {"Vzz_1e21_V_per_m2": 0.47, "asymmetry": 0.0, "Vzz_axis": "along c"}, "Sn": {"Vzz_1e21_V_per_m2": -6.42, "asymmetry": 0.45}}}, "ground_state": {"method": "r²SCAN", "program": "dft", "energy_above_hull_meV_per_atom": 136, "magnetic_order": "antiferromagnetic"}, "notes_on_the_results": {"notes": ["At Fe, a coarser mesh of k-points changes the gradient by 6%.", "By Löwdin's projections, Fe's d orbitals hold 6.77 electrons, and dxy + dx²−y² − (dxz + dyz)/2 − dz² is −0.03, with z along the axis of Vzz. These counts move charge from anions to cations, so they compare only between sites with like neighbours, and to about 0.03 electron. A positive imbalance makes Vzz more positive, but uneven p orbitals, which aren't counted, often outweigh it.", "At Sn, a coarser mesh of k-points may change the gradient by up to a quarter, or by 0.04 × 10²¹ V/m² where it is small.", "The remaining notes are on the crystal's structure and ground state.", "The crystal's relaxation moved far from the starting structure.", "The crystal's relaxation began in space group P4/mcc with 10 atoms in the primitive cell, and ended within 0.03 Å of the higher symmetry of space group P4/mmm."]}, "run_times": {"this_property": ["r²SCAN single point with electric field gradients, 2 runs (10 atoms, spin-polarised): 67 s (768 k-points) and 1.9 min (1,694 k-points) on 16 vCPUs (AMD EPYC).", "r²SCAN single point (10 atoms, 360 k-points, spin-polarised): 36 s on 16 vCPUs (AMD EPYC).", "Together these used 57 vCPU-minutes."]}}